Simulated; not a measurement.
{"formula": "Ag3Mg2SnS6", "space_group": "C2/m", "property": "optical response and colour of a metal", "method": {"name": "r²SCAN", "program": "dft", "known_error": "In our tests on 21 metals, its reflectance near 633 nm missed the measured one by 4 percentage points in the median, but by 19 to 28 in copper, TiN and AuAl₂, and in an earlier test by 38 in VN."}, "notes": ["The spectrum is that of independent particles, without local fields or spin–orbit coupling. The free electrons' damping isn't calculated, but taken as 0.1 eV. The transitions between bands are smeared by 0.1 eV, and their lifetimes, which would smooth peaks and dips, are left out.", "A reflectance is a flat surface's at normal incidence, and the colour is that of its mirror reflection in daylight. They and ε are means over polarisations. The film is free-standing and has that mean ε, and the sunlight is AM1.5G. The sphere is far smaller than the wavelength, and a value for a range is a mean over photon energy.", "r²SCAN puts the filled d bands of Ag too high, so any transitions from them begin too low, in a true metal by some tenths of an eV.", "The lowest plasmon is taken as the first energy at which ε₁ rises through zero with an ε₂ under 2, or under 5 if that zero is sharp. The strongest peak of energy loss can lie far higher. Over 8 eV ε₁ often grazes zero, so the plasmon can be many eV wide, and another zero could have counted. Its energy hasn't been tested against measurement."], "values": {"unscreened_plasma_energy_of_free_electrons_eV": 2.47, "least_unscreened_plasma_energy_over_polarisations_eV": 2.12, "polarisation_of_plasmon_and_onset": "in the direction in which the crystal conducts best", "lowest_plasmon_eV": 17.46, "interband_onset_eV": null, "reflectance_percent": {"450 nm": 24, "550 nm": 24, "633 nm": 21, "650 nm": 21}, "permittivity_at_633_nm": {"ε1": 6.9, "ε2": 2.1}, "interband_ε2": {"0.5 eV": 7.8, "0.75 eV": 4.0, "1 eV": 1.8, "1.25 eV": 1.3, "1.5 eV": 1.4, "2 eV": 2.2, "3 eV": 3.8, "5 eV": 8.7}, "colour_CIELAB": {"L*": 55, "a*": -1, "b*": -1, "C*": 1}, "sunlight_absorbed_by_an_opaque_piece_percent": 73, "daylight_through_a_10_nm_film_percent": 67, "width_of_hyperbolic_range_eV": 0.15, "absorption_of_a_small_sphere_in_water_um2_per_um3": {"400 to 700 nm": 6.8, "700 to 1350 nm": 8.5}, "mean_interband_ε2_from_800_to_2500_nm": 2.7}, "structure": {"cell": {"a": 6.495, "b": 11.256, "c": 6.515, "beta": 106.61}, "sites": [["Ag", "2a", 0, 0, 0], ["Ag", "4g", 0, 0.3362, 0], ["Mg", "4h", 0, 0.1672, 0.5], ["Sn", "2d", 0, 0.5, 0.5], ["S", "4i", 0.2339, 0, 0.7239], ["S", "8j", 0.227, 0.3357, 0.7344]], "relaxed_in": "r²SCAN", "starting_structure": "a calculated one from the Alexandria database"}, "ground_state": {"method": "r²SCAN", "program": "dft", "energy_above_hull_meV_per_atom": 69, "magnetic_order": "none"}, "notes_on_the_results": {"notes": ["The free electrons' plasma energy is 2.47 eV (3.0 along c, 2.2 perpendicular to the bc plane and 2.1 along b). The plasmon is given for light polarised in the direction in which the crystal conducts best. That polarisation's ε₁ first rises through zero at 1.29 eV, but with an ε₂ of 2.1 that is too damped to count as a plasmon. With such a loss a zero counts only if its width is under a fifth of its energy, and this one's width is 0.31 eV. The lowest zero that is sharp, or has little loss, is the plasmon at 17.46 eV.", "Up to 8 eV, the mean ε₂ of the transitions between bands has local peaks of 5.8 at 3.8 eV and 11 at 5.4 eV. For light polarised in the direction in which the crystal conducts best, the ε₂ of the transitions between bands is already over 1 at 0.3 eV, the lowest energy that is looked at, so no onset is given. A clear window, in which it stays under 1 just above the plasmon, is looked for only where the plasmon lies under 5 eV.", "At 633 nm, depending on the polarisation, the reflectance runs from 18 to 24%, a contrast of 6 points.", "Between 0.5 and 5 eV, a small sphere of it in water absorbs with its most prominent peak at 1.12 eV, where its cross-section for each volume is 18 μm² per μm³ and ε is −3.1 + 2.5i for the polarisation that absorbs most. By 5 eV that cross-section has risen further, to 23. The sphere's plasmon needs ε₁ near −3.5 and a small ε₂.", "From 1.00 eV to 1.15 eV the crystal is hyperbolic: ε₁ is negative for one polarisation and positive for another, and in both larger in size than ε₂. The loss matters least at 1.05 eV, where ε is −4.7 + 3.0i at 6° from c and 2.4 + 1.5i nearly perpendicular to the bc plane. Its lower end is set by the positive ε₁, and just beyond it ε is 1.6 + 1.8i nearly perpendicular to the bc plane. Its upper end is set by the negative ε₁, and just beyond it ε is −2.3 + 2.3i at 6° from c.", "The remaining notes are on the crystal's structure and ground state.", "The ground state's Fermi level lies about 0.4 eV below a gap of about 0.9 eV, with 1 hole between them for every 12 atoms."]}, "run_times": {"this_property": ["r²SCAN single point with independent-particle optics (12 atoms, 288 k-points, 131 bands, k·p interpolation between the k-points): 38 s on 16 vCPUs (AMD EPYC)."]}}